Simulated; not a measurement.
{"formula": "SrBi2ZrO6", "space_group": "R3", "property": "refractive index and optical absorption", "method": {"name": "r²SCAN with spin–orbit coupling, by independent particles, with the shift that would give HSE06's gap without the coupling, and without excitons, local fields or phonons", "program": "dft", "known_error": "In our tests it missed 15 measured gaps of compounds of Tl, Pb or Bi by 0.4 eV on average, mostly too low, and eight refractive indices were 4% too high."}, "notes": ["Each transition is smeared by 0.1 eV, which limits how well an onset is placed.", "The remaining notes are on the crystal's structure and ground state.", "With spin–orbit coupling a gap in r²SCAN is usually too narrow, so it needn't be nearer the real one than the gap without."], "structure": {"cell": {"a": 6.033, "c": 15.099}, "sites": [["Sr", "3a", 0, 0, 0], ["Bi", "3a", 0, 0, 0.2217], ["Bi", "3a", 0, 0, 0.7203], ["Zr", "3a", 0, 0, 0.5118], ["O", "9b", 0.0079, 0.4079, 0.7895], ["O", "9b", 0.078, 0.6717, 0.2832]], "relaxed_in": "r²SCAN", "starting_structure": "a calculated one from the Alexandria database"}, "values": {"refractive_index_at_long_wavelengths": 2.27, "electronic_permittivity": 5.15, "refractive_index_at_589_nm": 2.38, "refractive_index_at_589_nm_by_polarisation": {"across c": 2.41, "along c": 2.32}, "birefringence_at_long_wavelengths": 0.071, "birefringence_at_589_nm": 0.093, "abbe_number": 15, "onset_of_direct_absorption_at_1_per_μm_eV": 3.58, "onset_above_band_gap_eV": 0.03, "onset_of_direct_absorption_at_10_per_μm_eV": 3.66, "direct_absorption_at_589_nm_per_μm": 0, "efficiency_of_an_ideal_solar_cell_0.5_μm_thick_by_direct_absorption_percent": 0.9}, "ground_state": {"method": "r²SCAN", "program": "dft", "energy_above_hull_meV_per_atom": 92, "magnetic_order": "none"}, "notes_on_the_results": {"notes": ["Every transition is moved up by 0.68 eV, which without the coupling would make the least direct gap 4.28 eV, as in HSE06. The coupling narrows r²SCAN's least direct gap by 0.70 eV, to 2.90 eV, which the shift makes 3.58 eV. It narrows r²SCAN's band gap by 0.66 eV, and the same change turns the 4.22 eV in HSE06 into 3.55 eV.", "Up to 11 eV, the mean ε₂, smoothed by 0.1 eV, has peaks of 7.2 at 5.9 eV and 6.2 at 7.2 eV.", "Without the coupling, by the same functional and shift, absorption would reach 1 per μm at 4.28 eV, which is 0.06 eV above its band gap of 4.22 eV; the index at 589 nm would be 2.30; the Abbe number would be 20.0; a film's efficiency would be 0.0%.", "The remaining notes are on the crystal's structure and ground state.", "Without spin–orbit coupling, a wide gap in r²SCAN of an oxide of Bi is typically within about 10% of the measured edge of absorption."]}, "run_times": {"this_property": ["r²SCAN single point (10 atoms, 4×4×4 k-mesh): 9 s on 4 vCPUs (AMD EPYC).", "HSE06 single point with band energies (10 atoms, 3×3×3 k-mesh, bands at 5 k-points): 20 s on 16 vCPUs (AMD EPYC).", "r²SCAN+SOC single point with band energies (10 atoms, 4×4×4 k-mesh, with a search for the band edges over many further k-points): 8 s on 16 vCPUs (AMD EPYC).", "r²SCAN+SOC single point with independent-particle optics (10 atoms, 4×4×4 k-mesh, 16×16×16 k-mesh for the optics, 176 bands): 6.8 min on 16 vCPUs (AMD EPYC).", "r²SCAN single point with independent-particle optics (10 atoms, 4×4×4 k-mesh, 16×16×16 k-mesh for the optics, 88 bands): 60 s on 16 vCPUs (AMD EPYC).", "r²SCAN single point with independent-particle optics (10 atoms, 5×5×5 k-mesh, 88 bands, k·p interpolation between the k-points): 37 s on 4 vCPUs (AMD EPYC).", "Together these used 2.3 vCPU-hours."]}}